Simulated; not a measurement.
{"material": "amorphous Si₀.₈Al₀.₂O₁.₉ on monolayer MoSe₂", "family": "amorphous insulators on monolayer channels", "design": {"channel": "MoSe2", "host": "Si", "guest": "Al", "share": 0.2, "nitrogen": 0}, "what": "one periodic stack of amorphous Si₀.₈Al₀.₂O₁.₉ and monolayer MoSe₂, with two interfaces", "formula": "Al10Mo12H8O99Se24Si40", "method": "A stack is periodic, with one perfect trigonal prismatic sheet of 12 formula units between the two faces of a film of the insulator. The film was melted and quenched alone by the learned potential PET-MAD, with every mass set to 25 u, and four hydrogens on each face, which extra anions balance (two H₂O in an oxide). Restraints kept it within 21 Å, the anions apart, and each hydrogen on an anion near its face. That potential, with D3's dispersion, laid the sheet on the film and set the stack's height. Then r²SCAN+rVV10 relaxed its atoms for up to about eight steps at Γ, and r²SCAN at one other k-point lined up the sheet and the film's middle by the potentials at their atoms. The insulator's edges are medians over 6 cells of the glass alone, which PET-MAD quenched and r²SCAN relaxed. They are from PBE0 with 1/ε∞ of exact exchange, in one snapshot of PET-MAD's zero-point and 300 K vibrations. The sheet is cut from the 2H crystal, as r²SCAN+rVV10 relaxes that. Its edges are the free sheet's in HSE06, each moved as spin–orbit coupling moves r²SCAN's. The code is our DFT code, but for the crystal, the spin–orbit shifts and the glass's ε∞, which are VASP's.", "check_against_measurements": {"summary": "This method failed its check, against 20 barriers for holes by photoemission on MoS₂ and WS₂ of one or more layers. A change of insulator was 1.31 eV off (root mean square), where 0.5 was allowed and predicting no change gives 1.28. The values were 1.0 eV off, and the worst, one each of TiO₂ and ZnO, 2.5 eV. Three changes of channel on silica were 0.95 eV off, against 0.57. Six conduction edges by internal photoemission were from 0.4 eV too low to 1.4 eV too high. These figures are from before hydrogen was tethered to the anions in the melt. The channel's gap, which the barrier for electrons subtracts, is unchecked, as are the density, the permittivity and the bonds.", "properties": {}}, "caveats": ["The barriers rest on the dipoles of the film's faces, which the potential and the assumed amount of hydrogen set, and the standard errors leave that out. The potential feels no long-range field, and nothing keeps a film unpolarised. So a stack's barriers are for the film's middle, between faces whose own can differ by 2 eV. An insulator that is grown on a sheet may meet it quite differently, and its screening of the sheet's gap isn't included.", "A stack has a gap if r²SCAN gives it over 0.3 eV at its one k-point. The others are averaged in, and the mean is unsound if they are the majority.", "By our own rule, a cell is partly crystallised if its cations' strongest Bragg peak is over half a perfect crystal's. Glassy ones have 0.15 to 0.4 of it, and some lie between.", "The hybrid's gaps of these glasses can miss those of real films by about 2 eV either way. Silica's is 9.9 eV against a measured 8.9 (Afanas'ev and Stesmans, 2000).", "The quick quench leaves defects in some films, such as molecules of water, or silicon with under four anions."], "this_stack": {"electron_barrier_ev": 2.759, "hole_barrier_ev": 4.418, "r2scan_gap_at_one_k_point_ev": 1.992}, "mean_of_all_stacks": {"electron_barrier_ev": 2.297, "hole_barrier_ev": 4.881, "percent_with_a_gap": 100.0}, "partly_crystallised": false, "strongest_bragg_peak_of_the_cations": 0.205, "closest_pair_across_without_hydrogen": {"atoms": "Se–O", "angstrom": 2.95}, "hydrogens_on_no_anion": 0, "oxygens_with_two_or_more_hydrogens": 0, "silicons_with_under_four_anions": 0, "quench_ps": 13.8, "structure_from_learned_potential": {"lattice_angstrom": [[11.46, 0.0, 0.0], [-5.73, 9.924, 0.0], [0.0, 0.0, 27.753]], "sites_fractional": [["Mo", 0.1602, 0.66, 0.0552], ["Se", 0.8266, 0.3268, 0.9955], ["Se", 0.8265, 0.3268, 0.1148], ["Mo", 0.3267, 0.9935, 0.0552], ["Se", 0.9921, 0.6589, 0.9959], ["Se", 0.9919, 0.6599, 0.1139], ["Mo", 0.1584, 0.1598, 0.0558], ["Se", 0.8253, 0.8254, 0.9963], ["Se", 0.8263, 0.8276, 0.1152], ["Mo", 0.3259, 0.4942, 0.0557], ["Se", 0.9926, 0.1598, 0.9958], ["Se", 0.9907, 0.1594, 0.1146], ["Mo", 0.4934, 0.8281, 0.0557], ["Se", 0.1608, 0.4935, 0.9956], ["Se", 0.1593, 0.4941, 0.1153], ["Mo", 0.4927, 0.3262, 0.0557], ["Se", 0.1594, 0.9943, 0.996], ["Se", 0.1592, 0.9927, 0.1151], ["Mo", 0.659, 0.6601, 0.0559], ["Se", 0.3254, 0.3268, 0.9966], ["Se", 0.3259, 0.3271, 0.1151], ["Mo", 0.8251, 0.9933, 0.0552], ["Se", 0.4928, 0.6611, 0.9966], ["Se", 0.4926, 0.661, 0.1154], ["Mo", 0.6597, 0.1605, 0.0555], ["Se", 0.3269, 0.8268, 0.9955], ["Se", 0.3266, 0.8274, 0.1146], ["Mo", 0.8252, 0.4923, 0.0553], ["Se", 0.4932, 0.1608, 0.9957], ["Se", 0.4927, 0.1595, 0.1152], ["Mo", 0.9925, 0.8267, 0.0553], ["Se", 0.6581, 0.4933, 0.9959], ["Se", 0.6595, 0.4932, 0.1154], ["Mo", 0.9934, 0.3271, 0.0553], ["Se", 0.6585, 0.994, 0.996], ["Se", 0.6601, 0.9947, 0.1152], ["Si", 0.8798, 0.3009, 0.3558], ["O", 0.6148, 0.3014, 0.6102], ["Si", 0.1171, 0.9379, 0.3701], ["O", 0.8196, 0.2871, 0.4098], ["Si", 0.4818, 0.8852, 0.8462], ["Si", 0.8213, 0.6051, 0.6348], ["Al", 0.2395, 0.9252, 0.8547], ["O", 0.0462, 0.0319, 0.2766], ["O", 0.5087, 0.4983, 0.7363], ["Si", 0.4051, 0.3424, 0.7337], ["O", 0.1015, 0.644, 0.2852], ["Al", 0.1449, 0.5577, 0.4694], ["O", 0.9696, 0.6192, 0.6501], ["O", 0.1371, 0.2467, 0.2164], ["O", 0.5806, 0.3848, 0.5218], ["O", 0.4399, 0.3513, 0.3481], ["Al", 0.4709, 0.6155, 0.8589], ["O", 0.6259, 0.9561, 0.3232], ["O", 0.0553, 0.1063, 0.4933], ["O", 0.4728, 0.5406, 0.4061], ["O", 0.3826, 0.4552, 0.5113], ["O", 0.6932, 0.9258, 0.235], ["O", 0.5904, 0.3579, 0.2757], ["O", 0.0713, 0.1369, 0.7739], ["O", 0.495, 0.7016, 0.4778], ["O", 0.2753, 0.308, 0.7008], ["Si", 0.4507, 0.3547, 0.2901], ["O", 0.5091, 0.1213, 0.3082], ["O", 0.0395, 0.4025, 0.3523], ["O", 0.7496, 0.3253, 0.8], ["O", 0.1059, 0.2474, 0.3099], ["O", 0.2713, 0.6263, 0.5215], ["Si", 0.0272, 0.7797, 0.6632], ["O", 0.6694, 0.1957, 0.233], ["O", 0.7271, 0.28, 0.7046], ["O", 0.2142, 0.6128, 0.7472], ["O", 0.0406, 0.4343, 0.6886], ["Si", 0.3679, 0.983, 0.3183], ["Si", 0.564, 0.6501, 0.7164], ["O", 0.4702, 0.7642, 0.8812], ["O", 0.1901, 0.058, 0.8423], ["O", 0.9984, 0.8335, 0.4866], ["Si", 0.4162, 0.5774, 0.6242], ["O", 0.5459, 0.652, 0.6587], ["O", 0.4792, 0.2624, 0.7103], ["Si", 0.1173, 0.8062, 0.4664], ["O", 0.0527, 0.3603, 0.7791], ["O", 0.2682, 0.5809, 0.4267], ["Al", 0.9664, 0.0687, 0.3354], ["Si", 0.2518, 0.2952, 0.6431], ["O", 0.8449, 0.6563, 0.7947], ["O", 0.1273, 0.7754, 0.8181], ["O", 0.8629, 0.942, 0.5344], ["O", 0.1164, 0.3001, 0.6322], ["O", 0.8689, 0.1432, 0.3633], ["O", 0.9154, 0.1351, 0.8397], ["O", 0.4053, 0.9935, 0.6793], ["O", 0.6241, 0.6464, 0.8322], ["O", 0.9733, 0.5436, 0.7645], ["O", 0.7872, 0.9458, 0.904], ["Si", 0.2431, 0.7288, 0.2537], ["Si", 0.747, 0.7287, 0.7965], ["O", 0.471, 0.6572, 0.5735], ["Si", 0.1719, 0.3859, 0.3464], ["O", 0.3824, 0.4219, 0.618], ["O", 0.2396, 0.8544, 0.5055], ["O", 0.4707, 0.7084, 0.7341], ["O", 0.3372, 0.6589, 0.2474], ["O", 0.9053, 0.1977, 0.548], ["Si", 0.9128, 0.0932, 0.5118], ["Si", 0.43, 0.3417, 0.5039], ["O", 0.2513, 0.0127, 0.3344], ["Si", 0.0116, 0.6534, 0.2392], ["O", 0.0043, 0.8125, 0.3395], ["O", 0.8308, 0.0873, 0.4629], ["O", 0.2413, 0.16, 0.6244], ["O", 0.8943, 0.503, 0.2227], ["O", 0.8212, 0.8994, 0.3098], ["O", 0.324, 0.2095, 0.532], ["O", 0.8236, 0.156, 0.758], ["O", 0.5555, 0.0998, 0.7646], ["O", 0.6447, 0.9759, 0.8357], ["Si", 0.1094, 0.4383, 0.6373], ["Si", 0.2083, 0.1316, 0.7854], ["O", 0.3953, 0.8152, 0.7977], ["O", 0.5081, 0.7723, 0.3888], ["Si", 0.9372, 0.3543, 0.5434], ["Si", 0.0793, 0.6819, 0.8719], ["O", 0.8252, 0.8857, 0.815], ["Si", 0.2637, 0.1006, 0.5747], ["O", 0.774, 0.5513, 0.5802], ["Si", 0.7812, 0.1309, 0.418], ["Si", 0.4293, 0.6469, 0.4246], ["Si", 0.4085, 0.5945, 0.281], ["O", 0.624, 0.0318, 0.4108], ["O", 0.4044, 0.9643, 0.8652], ["O", 0.3655, 0.0473, 0.5873], ["O", 0.0237, 0.4395, 0.5909], ["O", 0.1676, 0.8727, 0.6373], ["O", 0.3536, 0.5656, 0.8125], ["O", 0.2939, 0.5186, 0.3226], ["Si", 0.3571, 0.671, 0.7744], ["Si", 0.0684, 0.4812, 0.744], ["O", 0.0259, 0.4092, 0.495], ["Si", 0.161, 0.1859, 0.2649], ["Si", 0.7872, 0.9829, 0.8473], ["O", 0.334, 0.8833, 0.2719], ["Si", 0.3286, 0.9358, 0.6301], ["O", 0.7792, 0.3033, 0.316], ["O", 0.2283, 0.3376, 0.3906], ["O", 0.1682, 0.8992, 0.4181], ["O", 0.5589, 0.7141, 0.2943], ["Si", 0.6873, 0.3928, 0.5638], ["O", 0.8887, 0.7711, 0.6408], ["Al", 0.2898, 0.7781, 0.5462], ["O", 0.7116, 0.7355, 0.74], ["Si", 0.4078, 0.6042, 0.5217], ["O", 0.1306, 0.8217, 0.9019], ["O", 0.2687, 0.5608, 0.6375], ["Si", 0.6387, 0.2461, 0.2837], ["O", 0.0448, 0.8125, 0.7197], ["O", 0.3151, 0.2211, 0.2698], ["O", 0.4402, 0.4771, 0.2634], ["O", 0.1534, 0.7222, 0.2059], ["Si", 0.9654, 0.1971, 0.7854], ["O", 0.1705, 0.6139, 0.8828], ["O", 0.7088, 0.5118, 0.6732], ["Al", 0.8443, 0.492, 0.8115], ["O", 0.3387, 0.2832, 0.7865], ["Si", 0.7122, 0.2126, 0.7569], ["Al", 0.4219, 0.084, 0.7307], ["O", 0.3957, 0.91, 0.3631], ["O", 0.9433, 0.7466, 0.2434], ["Si", 0.3873, 0.3799, 0.3992], ["O", 0.2655, 0.0444, 0.7596], ["O", 0.4107, 0.3096, 0.4454], ["O", 0.7957, 0.3548, 0.5402], ["Si", 0.5357, 0.9158, 0.3722], ["O", 0.9279, 0.5606, 0.8657], ["Si", 0.0095, 0.9564, 0.5185], ["O", 0.1156, 0.9816, 0.5601], ["O", 0.0567, 0.0386, 0.3775], ["O", 0.0695, 0.6516, 0.456], ["Al", 0.6371, 0.3367, 0.672], ["O", 0.4326, 0.5007, 0.9055], ["Al", 0.9484, 0.8517, 0.2883], ["Al", 0.0136, 0.7179, 0.7689], ["O", 0.3506, 0.8231, 0.6024], ["Si", 0.6724, 0.8717, 0.2898], ["H", 0.6708, 0.9951, 0.2279], ["H", 0.202, 0.2741, 0.1904], ["H", 0.7459, 0.2618, 0.2147], ["H", 0.8179, 0.5048, 0.2088], ["H", 0.699, 0.8778, 0.9148], ["H", 0.1257, 0.0608, 0.8642], ["H", 0.4519, 0.4301, 0.8988], ["H", 0.2671, 0.6687, 0.8881]]}, "structure_after_r2scan": {"lattice_angstrom": [[11.46, 0.0, 0.0], [-5.73, 9.924, 0.0], [0.0, 0.0, 27.753]], "sites_fractional": [["Mo", 0.1394, 0.6537, 0.0561], ["Se", 0.8055, 0.3201, 0.9963], ["Se", 0.8055, 0.3198, 0.1158], ["Mo", 0.3055, 0.9875, 0.056], ["Se", 0.9719, 0.6531, 0.9963], ["Se", 0.9721, 0.6539, 0.1152], ["Mo", 0.1376, 0.153, 0.0569], ["Se", 0.8043, 0.818, 0.9971], ["Se", 0.8059, 0.8202, 0.1165], ["Mo", 0.3055, 0.4881, 0.0567], ["Se", 0.9719, 0.1532, 0.9964], ["Se", 0.9699, 0.1528, 0.1161], ["Mo", 0.4728, 0.8207, 0.0568], ["Se", 0.1396, 0.4869, 0.9962], ["Se", 0.1385, 0.4875, 0.1165], ["Mo", 0.4727, 0.32, 0.0567], ["Se", 0.1384, 0.9883, 0.9964], ["Se", 0.1387, 0.9864, 0.1165], ["Mo", 0.638, 0.6526, 0.057], ["Se", 0.3049, 0.3203, 0.9971], ["Se", 0.3059, 0.3209, 0.116], ["Mo", 0.805, 0.9864, 0.0563], ["Se", 0.4724, 0.6547, 0.9971], ["Se", 0.4721, 0.6541, 0.1169], ["Mo", 0.6382, 0.1535, 0.0564], ["Se", 0.3069, 0.8205, 0.9962], ["Se", 0.3066, 0.8215, 0.1155], ["Mo", 0.8049, 0.4867, 0.0562], ["Se", 0.4722, 0.1541, 0.9962], ["Se", 0.4716, 0.1528, 0.1164], ["Mo", 0.9724, 0.8205, 0.0562], ["Se", 0.6382, 0.4869, 0.9965], ["Se", 0.6393, 0.4864, 0.1168], ["Mo", 0.9727, 0.3205, 0.0562], ["Se", 0.638, 0.9869, 0.9967], ["Se", 0.6391, 0.9874, 0.1165], ["Si", 0.8797, 0.2935, 0.3546], ["O", 0.6178, 0.3066, 0.6103], ["Si", 0.1206, 0.9344, 0.3712], ["O", 0.8199, 0.2794, 0.4088], ["Si", 0.4901, 0.8961, 0.8457], ["Si", 0.8245, 0.6093, 0.6333], ["Al", 0.2477, 0.9357, 0.855], ["O", 0.046, 0.0247, 0.2778], ["O", 0.518, 0.5084, 0.7375], ["Si", 0.4122, 0.3529, 0.7348], ["O", 0.0986, 0.6313, 0.2853], ["Al", 0.1495, 0.5595, 0.4708], ["O", 0.9658, 0.6114, 0.6501], ["O", 0.1338, 0.2362, 0.2164], ["O", 0.5814, 0.3847, 0.5216], ["O", 0.4329, 0.3403, 0.349], ["Al", 0.4824, 0.6278, 0.8586], ["O", 0.6274, 0.948, 0.3215], ["O", 0.0617, 0.1094, 0.4959], ["O", 0.4707, 0.5327, 0.4067], ["O", 0.3833, 0.455, 0.5107], ["O", 0.7163, 0.9188, 0.2354], ["O", 0.5897, 0.3519, 0.2778], ["O", 0.0786, 0.1487, 0.7736], ["O", 0.4991, 0.7009, 0.4769], ["O", 0.2832, 0.3232, 0.7018], ["Si", 0.4482, 0.3454, 0.2908], ["O", 0.509, 0.1124, 0.3062], ["O", 0.0391, 0.3957, 0.3512], ["O", 0.756, 0.3385, 0.7986], ["O", 0.1097, 0.2419, 0.3101], ["O", 0.2781, 0.63, 0.5223], ["Si", 0.0372, 0.7751, 0.66], ["O", 0.6684, 0.1937, 0.2313], ["O", 0.7338, 0.2928, 0.7037], ["O", 0.2245, 0.6232, 0.7461], ["O", 0.0508, 0.4417, 0.6885], ["Si", 0.3691, 0.9758, 0.3183], ["Si", 0.5722, 0.6591, 0.7163], ["O", 0.4796, 0.7755, 0.8804], ["O", 0.1963, 0.0669, 0.8423], ["O", 0.0068, 0.838, 0.4899], ["Si", 0.4228, 0.5812, 0.6235], ["O", 0.5501, 0.6567, 0.6586], ["O", 0.4831, 0.2711, 0.7102], ["Si", 0.1243, 0.8098, 0.4689], ["O", 0.0611, 0.372, 0.7795], ["O", 0.2699, 0.5796, 0.4276], ["Al", 0.9685, 0.0608, 0.3355], ["Si", 0.2589, 0.3013, 0.6444], ["O", 0.8571, 0.6711, 0.7923], ["O", 0.137, 0.7881, 0.8171], ["O", 0.8675, 0.944, 0.5358], ["O", 0.1233, 0.3043, 0.6318], ["O", 0.8715, 0.1363, 0.3626], ["O", 0.9216, 0.1466, 0.8391], ["O", 0.405, 0.9965, 0.68], ["O", 0.6345, 0.6591, 0.8304], ["O", 0.9836, 0.5551, 0.7635], ["O", 0.7956, 0.9552, 0.9028], ["Si", 0.2401, 0.7181, 0.254], ["Si", 0.7577, 0.742, 0.795], ["O", 0.4808, 0.6586, 0.5725], ["Si", 0.1722, 0.3797, 0.3463], ["O", 0.3883, 0.4253, 0.6176], ["O", 0.2481, 0.8594, 0.5074], ["O", 0.4809, 0.72, 0.7339], ["O", 0.3352, 0.6494, 0.2474], ["O", 0.9058, 0.1984, 0.5481], ["Si", 0.9171, 0.0945, 0.5127], ["Si", 0.4297, 0.3406, 0.5046], ["O", 0.2543, 0.0073, 0.3354], ["Si", 0.0092, 0.642, 0.2393], ["O", 0.008, 0.8082, 0.3409], ["O", 0.8375, 0.0866, 0.463], ["O", 0.2493, 0.1636, 0.6285], ["O", 0.8924, 0.4913, 0.2233], ["O", 0.8225, 0.8897, 0.312], ["O", 0.3247, 0.2126, 0.535], ["O", 0.8318, 0.1701, 0.757], ["O", 0.5626, 0.1114, 0.7634], ["O", 0.6527, 0.9871, 0.8344], ["Si", 0.1152, 0.4419, 0.6368], ["Si", 0.2142, 0.1417, 0.7859], ["O", 0.4037, 0.8265, 0.7969], ["O", 0.5083, 0.7631, 0.3867], ["Si", 0.9395, 0.3555, 0.5437], ["Si", 0.0872, 0.6925, 0.8709], ["O", 0.8348, 0.8992, 0.8131], ["Si", 0.268, 0.1047, 0.578], ["O", 0.7772, 0.555, 0.5787], ["Si", 0.785, 0.1245, 0.4174], ["Si", 0.4303, 0.6421, 0.4242], ["Si", 0.4079, 0.5866, 0.2809], ["O", 0.6291, 0.0209, 0.4103], ["O", 0.4127, 0.9754, 0.8645], ["O", 0.3707, 0.0517, 0.5885], ["O", 0.0265, 0.4406, 0.5911], ["O", 0.1766, 0.8492, 0.6312], ["O", 0.3641, 0.5774, 0.8122], ["O", 0.2957, 0.5136, 0.3237], ["Si", 0.3668, 0.6822, 0.7742], ["Si", 0.0783, 0.492, 0.7438], ["O", 0.0301, 0.4104, 0.4958], ["Si", 0.1613, 0.178, 0.2646], ["Si", 0.7947, 0.9935, 0.8465], ["O", 0.3307, 0.8717, 0.2732], ["Si", 0.3411, 0.9371, 0.6293], ["O", 0.7776, 0.2941, 0.3155], ["O", 0.2248, 0.3325, 0.392], ["O", 0.1724, 0.8992, 0.4198], ["O", 0.5585, 0.7068, 0.2931], ["Si", 0.6899, 0.3955, 0.5635], ["O", 0.9035, 0.7764, 0.6373], ["Al", 0.302, 0.7841, 0.5469], ["O", 0.7217, 0.7466, 0.7382], ["Si", 0.4132, 0.6055, 0.5213], ["O", 0.1381, 0.8312, 0.9013], ["O", 0.2745, 0.5661, 0.6349], ["Si", 0.6383, 0.2396, 0.2825], ["O", 0.0625, 0.8175, 0.7155], ["O", 0.3148, 0.2114, 0.2697], ["O", 0.437, 0.4673, 0.2642], ["O", 0.1511, 0.7132, 0.2065], ["Si", 0.9721, 0.2086, 0.7852], ["O", 0.1774, 0.623, 0.8808], ["O", 0.7079, 0.521, 0.6711], ["Al", 0.8531, 0.5052, 0.8101], ["O", 0.3463, 0.2925, 0.7874], ["Si", 0.7192, 0.225, 0.756], ["Al", 0.4259, 0.0921, 0.7306], ["O", 0.4002, 0.9066, 0.3636], ["O", 0.9422, 0.7359, 0.2451], ["Si", 0.3833, 0.3719, 0.4], ["O", 0.2695, 0.0544, 0.759], ["O", 0.407, 0.3025, 0.4466], ["O", 0.7985, 0.357, 0.5402], ["Si", 0.5389, 0.9085, 0.3708], ["O", 0.9357, 0.5727, 0.8642], ["Si", 0.0152, 0.9596, 0.5215], ["O", 0.1185, 0.9863, 0.5644], ["O", 0.0595, 0.0343, 0.3785], ["O", 0.0752, 0.6548, 0.459], ["Al", 0.64, 0.3461, 0.6719], ["O", 0.4456, 0.5139, 0.905], ["Al", 0.9496, 0.8433, 0.2892], ["Al", 0.0266, 0.7304, 0.7672], ["O", 0.3823, 0.8392, 0.6001], ["Si", 0.6765, 0.8627, 0.2894], ["H", 0.661, 0.9387, 0.2146], ["H", 0.198, 0.2674, 0.1899], ["H", 0.7481, 0.257, 0.2139], ["H", 0.8226, 0.492, 0.204], ["H", 0.7065, 0.8929, 0.9147], ["H", 0.1336, 0.0698, 0.8651], ["H", 0.4628, 0.4416, 0.8989], ["H", 0.2734, 0.6763, 0.8871]]}, "definitions": "The barrier for holes is the channel's valence edge less the insulator's, and that for electrons is the insulator's conduction edge less the channel's. By our own rule, the glass's valence edge passes over one filled level for every 20 anions, which in oxides usually puts it 0.2 to 0.7 eV under the highest, and with nitrogen can put it further. Its conduction edge passes over up to as many empty levels that are spread over fewer than ten atoms.", "run_times": ["r²SCAN and HSE06 on the channel in our DFT code, 2 runs (3 to 12 atoms): 10 to 58 s each on 16 vCPUs (AMD EPYC).", "melt, quench and vibrations of the glass with PET-MAD, 6 runs (116 atoms): 2,184 to 2,346 s each on 4 vCPUs (AMD EPYC).", "r²SCAN relaxation of the glass in our DFT code, 6 runs (116 atoms): 107 to 225 s each on 16 vCPUs (AMD EPYC, Intel Xeon).", "levels of the glass in our DFT code, once with HSE06 and twice with dielectric-dependent PBE0, 6 runs (116 atoms): 189 to 423 s each on 16 vCPUs (AMD EPYC).", "melt and quench of the film with PET-MAD, 16 runs (157 atoms): 2,177 to 3,056 s each on 4 vCPUs (AMD EPYC).", "relaxation of the sheet on the film with PET-MAD and D3, 16 runs (193 atoms): 630 to 1,792 s each on 4 vCPUs (AMD EPYC).", "r²SCAN+rVV10 relaxation of the stack in our DFT code, 16 runs (193 atoms): 75 to 249 s each on 16 vCPUs (AMD EPYC, Intel Xeon)."]}